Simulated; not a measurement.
{"formula": "BaCaGa4", "space_group": "Immm", "property": "optical response and colour of a metal", "method": {"name": "r²SCAN", "program": "dft", "known_error": "In our tests on 21 metals, its reflectance near 633 nm missed the measured one by 4 percentage points in the median, but by 19 to 28 in copper, TiN and AuAl₂, and in an earlier test by 38 in VN."}, "notes": ["The spectrum is that of independent particles, without local fields or spin–orbit coupling. The free electrons' damping isn't calculated, but taken as 0.1 eV. The transitions between bands are smeared by 0.1 eV, and their lifetimes, which would smooth peaks and dips, are left out.", "A reflectance is a flat surface's at normal incidence, and the colour is that of its mirror reflection in daylight. They and ε are means over polarisations. The film is free-standing and has that mean ε, and the sunlight is AM1.5G. The sphere is far smaller than the wavelength, and a value for a range is a mean over photon energy. The dip is the lowest clear local minimum from 390 to 750 nm, and its place is only rough.", "The lowest plasmon is taken as the first energy at which ε₁ rises through zero with an ε₂ under 2, or under 5 if that zero is sharp. The strongest peak of energy loss can lie far higher. Over 8 eV ε₁ often grazes zero, so the plasmon can be many eV wide, and another zero could have counted. Its energy hasn't been tested against measurement."], "values": {"unscreened_plasma_energy_of_free_electrons_eV": 3.37, "least_unscreened_plasma_energy_over_polarisations_eV": 2.28, "polarisation_of_plasmon_and_onset": "along a", "lowest_plasmon_eV": 11.17, "interband_onset_eV": null, "reflectance_percent": {"450 nm": 41, "550 nm": 32, "633 nm": 49, "650 nm": 50}, "permittivity_at_633_nm": {"ε1": -2.3, "ε2": 11}, "dip_in_reflectance": {"wavelength_nm": 530, "reflectance_percent": 30}, "interband_ε2": {"0.5 eV": 28, "0.75 eV": 21, "1 eV": 19, "1.25 eV": 19, "1.5 eV": 20, "2 eV": 9.8, "3 eV": 15, "5 eV": 7.0}, "plasmonic_quality_−ε1/ε2_at_633_nm": 0.21, "colour_CIELAB": {"L*": 67, "a*": 17, "b*": -5, "C*": 18}, "sunlight_absorbed_by_an_opaque_piece_percent": 53, "daylight_through_a_10_nm_film_percent": 47, "width_of_hyperbolic_range_eV": 0.0, "absorption_of_a_small_sphere_in_water_um2_per_um3": {"400 to 700 nm": 15, "700 to 1350 nm": 5.9}, "mean_interband_ε2_from_800_to_2500_nm": 20}, "structure": {"cell": {"a": 4.314, "b": 7.507, "c": 9.692}, "sites": [["Ba", "2a", 0, 0, 0], ["Ca", "2c", 0.5, 0.5, 0], ["Ga", "8l", 0, 0.3342, 0.247]], "relaxed_in": "r²SCAN", "starting_structure": "a calculated one from the Alexandria database"}, "ground_state": {"method": "r²SCAN", "program": "dft", "energy_above_hull_meV_per_atom": 47, "magnetic_order": "none"}, "notes_on_the_results": {"notes": ["The free electrons' plasma energy is 3.37 eV (4.0 along a, 3.6 along b and 2.3 along c). The plasmon is given for light polarised along a, where the crystal conducts best. That polarisation's ε₁ first rises through zero at 1.02 eV, but with an ε₂ of 27 that is too damped to count as a plasmon. The lowest zero that is sharp, or has little loss, is the plasmon at 11.17 eV.", "Up to 8 eV, the mean ε₂ of the transitions between bands has a local peak of 15 at 3.0 eV. For light polarised along a, the ε₂ of the transitions between bands is already over 1 at 0.3 eV, the lowest energy that is looked at, so no onset is given. A clear window, in which it stays under 1 just above the plasmon, is looked for only where the plasmon lies under 5 eV.", "At 633 nm, by axis, ε is −6.5 + 11i along a, −4.7 + 14i along b and 4.4 + 8.2i along c. Depending on the polarisation, it reflects 59% along a, 56% along b and 33% along c, a contrast of 26 points.", "Between 0.5 and 5 eV, a small sphere of it in water absorbs with its most prominent peak at 2.16 eV, where its cross-section for each volume is 22 μm² per μm³ and ε is −1.9 + 7.4i for the polarisation that absorbs most. By 5 eV that cross-section has risen further, to 82. The sphere's plasmon needs ε₁ near −3.5 and a small ε₂.", "From 2.93 eV to 4.88 eV, ε₁ is negative for one polarisation and positive for another, and that is the widest of several such stretches. But to count as hyperbolic it has to be larger in size than ε₂ in both, and no such range is 0.05 eV wide. Within that stretch it comes nearest at 3.65 eV, where ε is −5.9 + 11i along a, −7.1 + 11i along b and 6.1 + 9.9i along c."]}, "run_times": {"this_property": ["r²SCAN single point with independent-particle optics (6 atoms, 360 k-points, 91 bands, k·p interpolation between the k-points): 1.8 min on 4 vCPUs (Intel Xeon)."]}}